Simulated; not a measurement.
{"title": "The residual resistivity of Ti (hcp) with C between the sites, 6.2 for each 100 of all its sites", "composition, at.%": {"Ti": 94.1, "C": 5.9}, "the perfect crystal": "Ti (hcp), P6_3/mmc (194)", "series": ["The residual resistivity of Ti (hcp) with C between the sites", "The residual resistivity of Ti (hcp) with defects, about 6 for each 100 of all the crystal's sites", "The residual resistivity of conductors with C between the sites, about 6 for each 100 of all the crystal's sites"], "method": "The Kubo–Greenwood formula, summed by our own script on the levels and velocities of plane-wave PAW DFT in VASP 6.6.1, in r²SCAN, PBEsol and LDA, all on structures that PBEsol relaxed at 520 eV on 2×2×2 k-points. Each method has one self-consistent run on each cell, on 8 other inequivalent k-points, at 400 eV, with a Gaussian smearing of 0.1 eV and the PBE PAW datasets C and Ti_pv. The runs have no spin, and no moments were tried. A periodic cell conducts perfectly by itself, so each one's conductivity, as a mean over directions, was summed with an added scattering rate η of 0.1 to 0.5 eV (a Lorentzian's half width), and fitted to 1/(ρ + aη) + cη. The result is the cells' mean ρ, and the extrapolation is our own. The atoms are at rest, so it leaves out phonons, as well as grain boundaries, surfaces, spin–orbit coupling and localisation beyond the cell.", "structures found by": "Three supercells of different shapes each had 192 Ti sites. In each, 12 C atoms were put at random, but at least 2.45 Å apart, on images of one place. That place is the lowest that the learned potential PET-MAD found for a lone one, by relaxing it from 4 holes and points between neighbours. Each cell was shaken and relaxed on PET-MAD, and PBEsol then relaxed its atoms and its cell. The disorder is frozen in, and wasn't annealed. We didn't calculate whether the crystal would hold so much, or would hold it in this form, so a real film may instead have other defects, clusters or a second phase.", "our tests": "We compared about 680 of our results with about 3 defects for each 100 sites, in PBEsol, with the dilute limit by another method and program, which they needn't match exactly. In hosts with ample carriers, about 530 defects with no spin gave a median of 0.99 times that limit, with four fifths between 0.78 and 1.22 times, and all between 0.3 and 2.5. Another 70 weak scatterers, whose limit is under 5 µΩ·cm, gave 0.8 to 2.3 times, and 34 that were run with spin 0.2 to 1.9. In semimetals and other hosts with few carriers, 46 gave 0.1 to 3.3 times. That leaves out the cases that we call unresolved and ten whose guests lay in another place, and no larger amount was compared. The functionals share these errors, so their spread is no bound on them.", "lab check": "This method narrowly passed its lab check on crystals. r²SCAN (or PBEsol, for three with moments) was off by a factor of 1.32 on average, where our limit for passing is 1.35, against the measured residual resistivities of 21 crystals with 2 to 26% of vacancies or solutes. It gave 0.6 to 1.3 times the measured value, but 3.5 times for one nitride whose perfect crystal is unstable. It put in the right order all ten pairs that differ only in amount, and whose measured values differ by over 20%. None had interstitials or exchanged atoms, and none was of NiAl, TiN, Ru, Mo, Rh or Ir.", "results": {"r²SCAN": {"the residual resistivity, in µΩ·cm": 88.2, "the same from each cell alone, µΩ·cm": [88.5, 85.6, 90.4], "the same from η of 0.2 to 0.6 eV, µΩ·cm": 105, "the same for the perfect crystal, which should give zero, µΩ·cm": 4.4, "states at the Fermi level, per eV and atom": 0.71, "the perfect crystal's states there": 0.77}, "PBEsol": {"the residual resistivity, in µΩ·cm": 86.2, "the same from each cell alone, µΩ·cm": [86.8, 83.9, 87.8], "the same from η of 0.2 to 0.6 eV, µΩ·cm": 103, "the same for the perfect crystal, which should give zero, µΩ·cm": 6.5, "states at the Fermi level, per eV and atom": 0.83, "the perfect crystal's states there": 0.94}, "LDA": {"the residual resistivity, in µΩ·cm": 84.4, "the same from each cell alone, µΩ·cm": [84.3, 84.3, 84.7], "the same from η of 0.2 to 0.6 eV, µΩ·cm": 101, "the same for the perfect crystal, which should give zero, µΩ·cm": 6.9, "states at the Fermi level, per eV and atom": 0.85, "the perfect crystal's states there": 0.99}}, "the methods' range, as % of their mean": 4, "the resistivity over the number of defects for each 100 of all the sites, µΩ·cm": {"r²SCAN": 14, "PBEsol": 14, "LDA": 14}, "each element's rough share of the states at the Fermi level within the atoms' spheres, in r²SCAN, %": {"Ti": 100, "C": 0}, "the relaxed cells, in PBEsol": {"density, g/cm³": 4.71, "the perfect crystal's density, g/cm³": 4.75, "swelling over the perfect crystal with as many sites, % by volume (unsure by 0.5 points or more)": 2.5, "a guest's mean number of host atoms within 1.25 times its distance from the second nearest": {"Ti": 6.0}, "the largest principal strain of any cell against the perfect crystal, at equal volumes, % (unsure by up to 2 points)": 0.4, "rms move of the atoms from their sites, Å": 0.05, "shortest and typical distance from an atom of the first element to the nearest of the second, Å": {"C–C": [2.97, 3.38], "C–Ti": [2.06, 2.07], "Ti–Ti": [2.76, 2.83]}}, "the first cell": {"vectors, Å": [[11.654, -0.003, 9.314], [-5.828, -10.108, 9.318], [5.83, -10.106, -9.314]], "atoms, Å": [["C", 5.77, -5.1, -0.01], ["C", 1.44, -2.58, 0.01], ["C", 1.46, -12.59, 9.3], ["C", 5.8, -15.11, 4.65], ["C", -2.89, -10.06, 9.31], ["C", 7.29, -12.63, -0.02], ["C", 7.26, -17.69, 4.68], ["C", 7.29, -12.62, 9.33], ["C", 2.93, -10.14, 14.0], ["C", 4.37, -7.58, 6.96], ["C", 5.83, -5.04, 9.33], ["C", 8.8, -5.11, 0.01], ["Ti", 1.45, -15.98, 1.17], ["Ti", 2.88, -16.84, 3.47], ["Ti", 0.01, -13.48, 1.17], ["Ti", 1.45, -14.32, 3.49], ["Ti", -0.01, -13.48, 5.76], ["Ti", 1.47, -14.34, 8.18], ["Ti", -1.47, -10.93, 5.78], ["Ti", 0.02, -11.78, 8.03], ["Ti", -2.91, -8.39, 5.81], ["Ti", -1.45, -9.24, 8.06], ["Ti", 2.91, -18.49, 1.21], ["Ti", 4.34, -19.38, 3.47], ["Ti", 4.36, -15.99, 5.87], ["Ti", 5.86, -16.88, 8.17], ["Ti", 2.88, -13.46, 1.15], ["Ti", 4.34, -14.28, 3.43], ["Ti", 2.87, -13.44, 5.81], ["Ti", 4.39, -14.33, 8.08], ["Ti", 1.45, -10.94, 1.15], ["Ti", 2.89, -11.78, 3.46], ["Ti", 1.45, -10.91, 5.78], ["Ti", 2.92, -11.76, 8.06], ["Ti", 1.46, -10.93, 10.54], ["Ti", 2.94, -11.82, 12.78], ["Ti", 0.0, -8.42, 1.16], ["Ti", 1.44, -9.27, 3.45], ["Ti", 0.01, -8.4, 5.78], ["Ti", 1.43, -9.23, 8.13], ["Ti", 0.01, -8.4, 10.48], ["Ti", 1.48, -9.26, 12.8], ["Ti", -1.46, -5.89, 5.82], ["Ti", -0.02, -6.73, 8.13], ["Ti", 4.34, -15.99, 1.15], ["Ti", 5.83, -16.8, 3.46], ["Ti", 2.91, -13.47, -3.48], ["Ti", 4.35, -14.32, -1.2], ["Ti", 7.25, -15.99, 5.85], ["Ti", 8.77, -16.84, 8.19], ["Ti", 5.81, -13.46, 1.19], ["Ti", 7.28, -14.29, 3.44], ["Ti", 5.83, -13.42, 5.86], ["Ti", 7.31, -14.31, 8.12], ["Ti", 5.85, -13.48, 10.56], ["Ti", 7.3, -14.36, 12.82], ["Ti", 4.35, -10.94, -3.5], ["Ti", 5.83, -11.78, -1.23], ["Ti", 4.33, -10.94, 1.17], ["Ti", 5.82, -11.73, 3.44], ["Ti", 4.37, -10.95, 5.77], ["Ti", 5.84, -11.76, 8.12], ["Ti", 4.4, -10.95, 10.54], ["Ti", 5.87, -11.81, 12.81], ["Ti", 2.91, -8.43, -3.5], ["Ti", 4.36, -9.27, -1.18], ["Ti", 2.9, -8.43, 1.15], ["Ti", 4.36, -9.26, 3.47], ["Ti", 2.91, -8.43, 5.75], ["Ti", 4.38, -9.26, 8.18], ["Ti", 2.92, -8.42, 10.47], ["Ti", 4.39, -9.28, 12.77], ["Ti", 8.72, -18.55, 5.88], ["Ti", 10.21, -19.37, 8.19], ["Ti", 1.44, -5.93, 1.19], ["Ti", 2.87, -6.74, 3.49], ["Ti", 1.42, -5.9, 5.79], ["Ti", 2.89, -6.75, 8.16], ["Ti", 7.27, -16.01, 1.16], ["Ti", 8.73, -16.85, 3.44], ["Ti", -0.02, -3.38, 1.24], ["Ti", 1.44, -4.24, 3.49], ["Ti", 5.81, -13.47, -3.51], ["Ti", 7.27, -14.31, -1.24], ["Ti", 10.2, -16.01, 10.5], ["Ti", 0.01, -16.84, 3.49], ["Ti", 8.8, -13.46, 5.85], ["Ti", 10.24, -14.33, 8.14], ["Ti", 8.75, -13.47, 10.55], ["Ti", -1.43, -14.33, 3.49], ["Ti", 7.29, -10.95, 1.21], ["Ti", 8.77, -11.77, 3.49], ["Ti", 7.3, -10.94, 5.82], ["Ti", 8.75, -11.79, 8.11], ["Ti", 7.31, -10.94, 10.55], ["Ti", 8.77, -11.79, 12.81], ["Ti", 7.29, -10.94, 15.12], ["Ti", -2.93, -11.79, 8.13], ["Ti", 5.82, -8.45, -3.51], ["Ti", 7.27, -9.25, -1.2], ["Ti", 5.82, -8.47, 1.19], ["Ti", 7.3, -9.26, 3.5], ["Ti", 5.83, -8.45, 5.78], ["Ti", 7.33, -9.27, 8.15], ["Ti", 5.87, -8.44, 10.51], ["Ti", 7.3, -9.25, 12.82], ["Ti", 5.83, -8.39, 15.16], ["Ti", -4.37, -9.26, 8.08], ["Ti", 4.34, -5.92, -3.52], ["Ti", 5.79, -6.77, -1.25], ["Ti", 4.33, -5.93, 1.23], ["Ti", 5.82, -6.76, 3.5], ["Ti", 4.37, -5.89, 5.76], ["Ti", 5.86, -6.75, 8.15], ["Ti", 4.39, -5.9, 10.54], ["Ti", 5.84, -6.75, 12.83], ["Ti", 10.24, -15.98, 5.87], ["Ti", 11.66, -16.84, 8.17], ["Ti", -2.93, -13.47, 5.78], ["Ti", 4.36, -4.24, -1.27], ["Ti", 2.89, -3.38, 1.26], ["Ti", 4.38, -4.21, 3.51], ["Ti", 2.9, -3.36, 5.8], ["Ti", 4.38, -4.19, 8.1], ["Ti", 8.74, -13.45, 1.22], ["Ti", 10.22, -14.31, 3.51], ["Ti", 1.47, -0.85, 1.19], ["Ti", 2.91, -1.67, 3.52], ["Ti", 7.28, -10.93, -3.51], ["Ti", 8.73, -11.77, -1.23], ["Ti", -0.03, -18.5, 1.21], ["Ti", 7.27, -9.24, -5.83], ["Ti", 11.66, -13.47, 5.83], ["Ti", 1.46, -14.31, -1.18], ["Ti", 10.23, -10.94, 1.2], ["Ti", 11.66, -11.77, 3.52], ["Ti", 10.22, -10.94, 5.83], ["Ti", 11.67, -11.79, 8.14], ["Ti", 10.22, -10.94, 10.5], ["Ti", 0.0, -11.8, 3.46], ["Ti", 8.73, -8.45, -3.5], ["Ti", 10.18, -9.28, -1.14], ["Ti", 8.74, -8.47, 1.21], ["Ti", 10.21, -9.27, 3.51], ["Ti", 8.76, -8.44, 5.83], ["Ti", 10.22, -9.27, 8.15], ["Ti", 8.76, -8.41, 10.49], ["Ti", -1.46, -9.26, 3.48], ["Ti", 1.44, -16.02, 5.79], ["Ti", 8.75, -6.78, -1.22], ["Ti", 7.28, -5.9, 1.22], ["Ti", 8.77, -6.77, 3.52], ["Ti", 7.33, -5.91, 5.8], ["Ti", 8.78, -6.76, 8.12], ["Ti", 7.3, -5.88, 10.54], ["Ti", 8.75, -6.74, 12.81], ["Ti", 13.1, -15.99, 5.84], ["Ti", 2.91, -16.8, -1.21], ["Ti", 5.84, -3.39, 1.19], ["Ti", 7.28, -4.21, 3.54], ["Ti", 5.83, -3.35, 5.83], ["Ti", 7.28, -4.21, 8.1], ["Ti", 11.68, -13.47, 1.24], ["Ti", 13.12, -14.31, 3.51], ["Ti", -1.47, -10.93, 10.55], ["Ti", 5.8, -1.7, 3.5], ["Ti", 10.21, -10.94, -3.49], ["Ti", 11.64, -11.77, -1.16], ["Ti", 13.11, -10.95, 5.82], ["Ti", 2.9, -11.79, -1.18], ["Ti", 11.66, -8.44, 1.21], ["Ti", 13.12, -9.27, 3.5], ["Ti", 11.66, -8.43, 5.83], ["Ti", 1.46, -9.27, -1.18], ["Ti", 10.23, -5.94, 1.26], ["Ti", 11.69, -6.76, 3.52], ["Ti", 10.22, -5.92, 5.84], ["Ti", 11.65, -6.76, 8.15], ["Ti", 10.2, -5.91, 10.5], ["Ti", -0.02, -6.75, 3.49], ["Ti", 2.89, -13.51, 10.53], ["Ti", 10.2, -4.25, 3.53], ["Ti", 8.78, -3.4, 5.86], ["Ti", 10.19, -4.25, 8.13], ["Ti", 8.75, -3.37, 10.53], ["Ti", -1.48, -4.23, 3.51], ["Ti", 7.3, -0.88, 5.91], ["Ti", 8.74, -1.7, 8.18], ["Ti", 13.12, -10.95, 1.21], ["Ti", 14.57, -11.8, 3.51], ["Ti", 5.82, -18.54, 5.93], ["Ti", 13.11, -9.29, -1.11], ["Ti", 14.57, -8.42, 1.18], ["Ti", 4.36, -9.26, -5.81], ["Ti", 7.3, -16.04, 10.52], ["Ti", 14.58, -6.76, 3.48], ["Ti", 13.11, -5.93, 5.81], ["Ti", 2.88, -6.77, -1.2], ["Ti", 11.65, -3.4, 5.83], ["Ti", 1.45, -4.24, -1.23], ["Ti", 4.38, -10.96, 15.22], ["Ti", 11.66, -1.72, 8.1], ["Ti", 16.0, -10.93, 1.21], ["Ti", 5.8, -11.79, -5.81]]}, "run_times": ["relaxations with the learned potential PET-MAD, and not DFT, 5 runs (57 to 204 atoms): 19 to 35 s each on 4 vCPUs (AMD EPYC, Intel Xeon).", "PBEsol relaxation, in VASP, 8 runs (192 to 204 atoms): 884 to 11,853 s each on 32 vCPUs (AMD EPYC, Intel Xeon).", "r²SCAN single point with optical matrix elements, in VASP, 6 runs (192 to 204 atoms): 3,721 to 7,302 s each on 32 vCPUs (AMD EPYC, Intel Xeon).", "PBEsol single point with optical matrix elements, in VASP, 6 runs (192 to 204 atoms): 2,459 to 7,599 s each on 32 vCPUs (AMD EPYC, Intel Xeon).", "LDA single point with optical matrix elements, in VASP, 6 runs (192 to 204 atoms): 2,189 to 8,208 s each on 32 vCPUs (AMD EPYC)."]}